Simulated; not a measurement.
{"formula": "Ti2V2Mo", "space_group": "C2/m", "property": "Bader charges", "method": {"name": "r²SCAN, with Bader's analysis of the density", "program": "our DFT code", "known_error": "In our tests on over 100 crystals, our DFT code's and VASP's mean charges of an element differed by 0.01 e in the median, and by about 0.3 e at most, in perchlorates, where our DFT code's match a calculation with all the electrons."}, "notes": ["A Bader charge is not an oxidation state: in a salt it's usually smaller, and in an alloy it also counts how the atoms share the space.", "Our own script averages the atoms' charges, and gives any maximum of the density on a bond between two like atoms of a non-metal or metalloid to those atoms.", "Electrons between the atoms, as in an electride, count as an atom's unless the density has a maximum there."], "caution": "The crystal's structure or ground state is in some doubt; see the notes after the results.", "values": {"mean_charges_e": {"Ti": 0.82, "V": -0.14, "Mo": -1.37}, "mean_basin_volumes_Å3": {"Ti": 12.4, "V": 15.1, "Mo": 21.4}}, "structure": {"cell": {"a": 9.842, "b": 3.11, "c": 6.919, "beta": 133.86}, "sites": [["Ti", "4i", 0.4115, 0, 0.6055], ["V", "4i", 0.2275, 0, 0.83], ["Mo", "2a", 0, 0, 0]], "relaxed_in": "r²SCAN", "starting_structure": "a calculated one from the Alexandria database"}, "ground_state": {"method": "r²SCAN", "program": "our DFT code", "energy_above_hull_meV_per_atom": 42, "magnetic_order": "antiferromagnetic", "kind_of_order_is_decided_in_this_method": false}, "notes_on_the_results": {"notes": ["The remaining notes are on the crystal's structure and ground state.", "The magnetic order is undecided, since the lowest states are too close to rank with confidence. DFT often gives a metal weak moments that the real one lacks, so this one's may not be real."]}, "run_times": {"this_property": ["Our DFT code, r²SCAN single point with Bader charges (10 atoms, 648 k-points, spin-polarised): 51 s on 16 vCPUs (AMD EPYC)."]}}